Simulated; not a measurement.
{"formula": "CdZnS2", "space_group": "Pmc2_1", "property": "point defect", "of": {"defect": "interstitial S"}, "method": {"name": "r²SCAN supercell at one k-point, searched from several starting structures in PBEsol, corrected for its size, and set against HSE06's band edges", "program": "VASP 6.6.1, with our DFT code for the band edges and the permittivity, and pydefect 0.10.1 for the correction", "known_error": "This sort of defect wasn't checked systematically, but donors' levels deeper than 0.1 eV were 0.4 eV from measured ones on average, and anion vacancies' 0.6 eV; formation energies were 0.5 eV off for Schottky and Frenkel pairs, nearly all in halides, and a like calculation of neutral oxygen vacancies was 0.8 eV off."}, "notes": ["Charges from +4 to −2 were calculated, in a supercell of 48 atoms whose images lie 9.5 Å apart. There, at one mean-value k-point, away from Γ, VASP relaxed 25 defect structures with PBEsol, and then, with r²SCAN, the best at each charge that the defect held. A relaxation stops, often at its first step in the second functional, once it is predicted to gain under 4 meV more in the first or 8 meV in the second, and that gain is counted. One that runs out of steps may have up to 50 meV left. The size correction (after Kumagai and Oba) uses a static permittivity of 8.6 to 9.1 by axis.", "The remaining notes are on the crystal's structure and ground state.", "The gap in r²SCAN is typically 20 to 30% too narrow, by our tests."], "caution": "Some of these results are doubtful; see the notes after them.", "structure": {"cell": {"a": 3.951, "b": 6.937, "c": 6.516}, "sites": [["Cd", "2a", 0, 0.1718, 0], ["Zn", "2b", 0.5, 0.338, 0.4961], ["S", "2a", 0, 0.1803, 0.3903], ["S", "2b", 0.5, 0.3533, 0.8548]], "relaxed_in": "r²SCAN", "starting_structure": "a calculated one from the Alexandria database"}, "values": {"host_band_gap_eV": 2.62, "stable_charges": [1, 0], "transition_levels": [{"charges": "+1/0", "above_valence_band_eV": 0.53, "below_conduction_band_eV": 2.08}], "formation_energy_with_fermi_level_at_valence_band_top_eV": {"+3": 1.5, "+2": 0.99, "+1": 0.82, "0": 1.35, "-2": 6.67}, "formation_energy_with_fermi_level_in_mid_gap_eV": 1.35, "growth_for_these_energies": {"favours_the_defect": "most", "chemical_potentials_from_elements_at_0_K_eV": {"S": 0.0}, "in_equilibrium_with": ["the phases into which the crystal would decompose, in its place", "elemental S"]}, "opposite_growth": {"chemical_potentials_from_elements_at_0_K_eV": {"S": -1.62}, "in_equilibrium_with": ["the phases into which the crystal would decompose, in its place", "elemental Cd", "solid CdS from the Materials Project"], "adds_to_formation_energy_eV": 1.62}, "unpaired_electrons": {"+1": 1, "0": 0}, "capture_of_a_carrier": {"charge_before": 1, "captures": "electron", "zero_phonon_line_eV": 2.08, "relaxation_energy_eV": 0.38, "mean_phonon_energy_meV": 37, "huang_rhys_factor": 10.3, "classical_barrier_to_nonradiative_capture_eV": 1.91, "emission_peak_if_radiative_eV": 1.7, "emission_width_at_300_K_eV": 0.36}}, "ground_state": {"method": "r²SCAN", "program": "our DFT code", "energy_above_hull_meV_per_atom": 13, "magnetic_order": "none"}, "notes_on_the_results": {"notes": ["Aligned by the mean electrostatic potential, HSE06's valence-band top lies 0.42 eV below r²SCAN's, and its conduction-band bottom 0.20 eV above r²SCAN's, whose gap is 2.00 eV with the supercell's settings. Unless it is said below, a deep level stays put while those edges move, so its depth changes by that edge's shift.", "No negative state was found to be stable in the gap (though the crossing (0/−2) lies only 0.04 eV inside the conduction band).", "At a charge of 0, it has 1 S at 2.13 Å and 1 Zn at 2.27 Å, and one S atom has moved 1.2 Å away from it. At a charge of +1, with one unpaired electron and 75% of the atoms' spin on two S, it has 1 S at 2.03 Å and 1 Zn at 2.35 Å, and one S atom has moved 1.1 Å away from it.", "At a charge of −2 it or the atoms near it can rearrange, but the best such structure that was found misses being stable by 0.09 eV where it comes nearest: it has 1 Zn at 2.37 Å and 4 Cd at 2.60 to 2.67 Å.", "These energies put the crystal 13 meV per atom above its competing phases of other formulas, which is within the functional's error, so it is taken as level with them, which narrows the chemical potentials' range or fixes them.", "At a charge of +1 the defect can capture an electron from the conduction-band bottom, which frees 2.08 eV. The atoms then move, by 3.1 amu^½ Å in mass-weighted distance, and give 0.38 eV to phonons, so the emission peaks at 1.70 eV. Of that relaxation, 0.13 eV is the correction for the cell's size, mostly for the ions' polarisation beyond it. The motion and its forces are only those within the cell. By the forces that set off that motion, the phonons' mean energy is 37 meV, and so the Huang–Rhys factor is 10. That makes the band 0.28 eV wide at half its height in the cold, and 0.36 eV at 300 K. The two states' parabolas cross 1.9 eV up, which is the classical barrier to capture without light. Any error in HSE06's gap passes into these energies. Stiff modes rule the phonons' mean energy, so the Huang–Rhys factor is a lower bound. In our tests in GaN, this method's emission peaks were 0.15 to 0.9 eV too low.", "With the Fermi level at the valence-band top, the formation energy is 2.10 eV at a charge of +4 and 4.67 eV at −1. By these runs those charges are never stable, and in a larger cell the defect may not keep them.", "The size correction reaches 2.0 eV, so the energy at a charge of +3 is less sure. Each charge's spin was chosen at a k-point that splits degenerate levels, and in PBEsol unless another came close there, so a higher one may be the true one. Only its likeliest places were calculated, so a lower one may have been missed. Only the nearest neighbours are listed, so longer bonds may be left out. HSE06 often makes so wide a gap too narrow, by a few tenths of an eV or, in the widest, by over 2 eV, so levels may lie further from one edge or both than is given, and one just inside the true gap may be missed. The edges' error also passes into the formation energies of charged states, and of those with a shallow or localised carrier.", "Another form of this crystal is 5 meV per atom lower, so this one may be unstable to a distortion that this supercell can't hold."]}, "run_times": {"this_property": ["Our DFT code, r²SCAN single point (8 atoms, 54 k-points): 10 s on 4 vCPUs (AMD EPYC).", "Our DFT code, HSE06 single point (8 atoms, 54 k-points): 39 s on 16 vCPUs (AMD EPYC).", "Our DFT code, r²SCAN single point with band energies (8 atoms, 108 k-points, bands at 4 k-points): 12 s on 4 vCPUs (AMD EPYC).", "Our DFT code, r²SCAN DFPT Γ-point phonons, permittivity and Born charges with their ground state (8 atoms, 90 k-points, further k-points of its own for the field's response): 36 s on 16 vCPUs (AMD EPYC).", "pydefect, finite-size charge corrections, 34 runs: 2 to 5 s each on 4 vCPUs (Intel Xeon), summing to 82 s.", "Its runs, timed or not, include those on the perfect crystal, and any on an element, but not those behind its hull of competing phases."]}}